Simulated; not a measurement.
{"formula": "Co3Al2Si3O12", "space_group": "Ia-3d", "property": "magnetic order and moments", "units": {"net spin moment": "μB per formula unit", "spin moment of Co": "μB"}, "notes": ["An atom's calculated moment is the spin within a sphere whose radius is about 0.4 of its shortest bond. That isn't what is measured: in an ionic crystal it leaves out part of the ion's spin, a tenth in one test. So no difference from a measured moment is worked out.", "The measured volume is a single paper's, mostly at room temperature, and other papers' can differ from it by 1 or 2%.", "A ground state's magnetic order is among collinear orders.", "A ground state's net spin moment is of the spins alone.", "A ground state's spin moment of Co is of the spin within an atomic sphere.", "A hybrid's magnetic order is among a few collinear orders from r²SCAN's search.", "The starting structure is a measured one from the Crystallography Open Database, with 80 atoms in the primitive cell.", "The ground states with a U are in r²SCAN+U (U = 2.3 eV on Co) and PBE+U (U = 3.32 eV on Co).", "Each ground state has the lowest of a few collinear magnetic orders, which needn't be the real crystal's.", "A method without structure_from relaxed the crystal itself. Its time sums all of its runs on this crystal, with any search of magnetic orders. A method with structure_from starts from that ground state, whose runs its time leaves out, and so does one with relaxed_again_from, which then relaxes the crystal by its own method. Runs on elements and free atoms, which many crystals share, are mostly left out too. Machines differ, so like runs' times can differ severalfold. K-points are counted before symmetry."], "caution": "Some of these results are doubtful; see the notes after them.", "calculated": {"the local density approximation": [{"method": "LDA", "program": "our DFT code", "qualified_as": {"net spin moment": "in its own antiferromagnetic order"}, "values": {"magnetic order": "antiferromagnetic", "net spin moment": 0.0, "spin moment of Co": 2.49}, "volume_above_measured_percent": -4.5, "vCPU_hours": 5.4, "longest_run": "Our DFT code, LDA single point (80 atoms, 3×3×3 k-mesh, spin-polarised, light settings): 2.0 min on 16 vCPUs (Intel Xeon)"}], "GGAs": [{"method": "AM05", "program": "VASP 6.6.1", "qualified_as": {"net spin moment": "in its own antiferromagnetic order"}, "values": {"magnetic order": "antiferromagnetic", "net spin moment": 0.0, "spin moment of Co": 2.53}, "volume_above_measured_percent": -0.7}, {"method": "BLYP", "program": "our DFT code", "qualified_as": {"net spin moment": "in its own antiferromagnetic order"}, "values": {"magnetic order": "antiferromagnetic", "net spin moment": 0.0, "spin moment of Co": 2.55}, "volume_above_measured_percent": 5.5, "vCPU_hours": 2.2, "longest_run": "Our DFT code, BLYP single point (80 atoms, 2×2×2 k-mesh, spin-polarised, light settings): 50 s on 4 vCPUs (Intel Xeon)"}, {"method": "PBE", "program": "our DFT code", "qualified_as": {"net spin moment": "in its own antiferromagnetic order"}, "values": {"magnetic order": "antiferromagnetic", "net spin moment": 0.0, "spin moment of Co": 2.55}, "volume_above_measured_percent": 2.5, "vCPU_hours": 2.3, "longest_run": "Our DFT code, PBE single point with band energies (80 atoms, 4×4×4 k-mesh, bands at 8 k-points, spin-polarised): 58 s on 16 vCPUs (AMD EPYC)"}, {"method": "PBEsol", "program": "our DFT code", "qualified_as": {"net spin moment": "in its own antiferromagnetic order"}, "values": {"magnetic order": "antiferromagnetic", "net spin moment": 0.0, "spin moment of Co": 2.53}, "volume_above_measured_percent": -1.2, "vCPU_hours": 4.8, "longest_run": "Our DFT code, PBEsol single point (160 atoms, 16 k-points, spin-polarised, light settings): 1.9 min on 16 vCPUs (Intel Xeon)"}, {"method": "revPBE", "program": "our DFT code", "qualified_as": {"net spin moment": "in its own antiferromagnetic order"}, "values": {"magnetic order": "antiferromagnetic", "net spin moment": 0.0, "spin moment of Co": 2.57}, "volume_above_measured_percent": 4.8, "vCPU_hours": 2.9, "longest_run": "Our DFT code, revPBE single point with band energies (80 atoms, 4×4×4 k-mesh, bands at 8 k-points, spin-polarised): 98 s on 16 vCPUs (Intel Xeon)"}, {"method": "RPBE", "program": "our DFT code", "qualified_as": {"net spin moment": "in its own antiferromagnetic order"}, "values": {"magnetic order": "antiferromagnetic", "net spin moment": 0.0, "spin moment of Co": 2.58}, "volume_above_measured_percent": 5.7, "vCPU_hours": 2.8, "longest_run": "Our DFT code, RPBE single point with band energies (80 atoms, 4×4×4 k-mesh, bands at 8 k-points, spin-polarised): 2.3 min on 16 vCPUs (AMD EPYC)"}], "GGAs with dispersion forces": [{"method": "BEEF-vdW", "program": "VASP 6.6.1", "qualified_as": {"net spin moment": "in its own antiferromagnetic order"}, "values": {"magnetic order": "antiferromagnetic", "net spin moment": 0.0, "spin moment of Co": 2.58}, "volume_above_measured_percent": 3.6}, {"method": "optB86b-vdW", "program": "VASP 6.6.1", "qualified_as": {"net spin moment": "in its own antiferromagnetic order"}, "values": {"magnetic order": "antiferromagnetic", "net spin moment": 0.0, "spin moment of Co": 2.55}, "volume_above_measured_percent": 0.5}, {"method": "optB88-vdW", "program": "VASP 6.6.1", "qualified_as": {"net spin moment": "in its own antiferromagnetic order"}, "values": {"magnetic order": "antiferromagnetic", "net spin moment": 0.0, "spin moment of Co": 2.55}, "volume_above_measured_percent": 1.3}, {"method": "PBE+D3", "program": "our DFT code", "qualified_as": {"net spin moment": "in its own antiferromagnetic order"}, "caution": "Some of these results are doubtful; see the notes after them.", "values": {"magnetic order": "antiferromagnetic", "net spin moment": 0.0, "spin moment of Co": 2.55}, "volume_above_measured_percent": 0.3, "vCPU_hours": 2.9, "longest_run": "Our DFT code, PBE+D3 single point with band energies (80 atoms, 4×4×4 k-mesh, bands at 22 k-points, spin-polarised): 3.0 min on 16 vCPUs (Intel Xeon)"}, {"method": "rev-vdW-DF2", "program": "VASP 6.6.1", "qualified_as": {"net spin moment": "in its own antiferromagnetic order"}, "values": {"magnetic order": "antiferromagnetic", "net spin moment": 0.0, "spin moment of Co": 2.54}, "volume_above_measured_percent": 0.7}, {"method": "revPBE+D3", "program": "our DFT code", "qualified_as": {"net spin moment": "in its own antiferromagnetic order"}, "caution": "Some of these results are doubtful; see the notes after them.", "values": {"magnetic order": "antiferromagnetic", "net spin moment": 0.0, "spin moment of Co": 2.56}, "volume_above_measured_percent": 0.3, "vCPU_hours": 2.9, "longest_run": "Our DFT code, revPBE+D3 single point with band energies (80 atoms, 4×4×4 k-mesh, bands at 23 k-points, spin-polarised): 1.7 min on 16 vCPUs (Intel Xeon)"}, {"method": "rVV10", "program": "VASP 6.6.1", "qualified_as": {"net spin moment": "in its own antiferromagnetic order"}, "values": {"magnetic order": "antiferromagnetic", "net spin moment": 0.0, "spin moment of Co": 2.55}, "volume_above_measured_percent": 3.2}, {"method": "vdW-DF-cx", "program": "VASP 6.6.1", "qualified_as": {"net spin moment": "in its own antiferromagnetic order"}, "values": {"magnetic order": "antiferromagnetic", "net spin moment": 0.0, "spin moment of Co": 2.54}, "volume_above_measured_percent": -0.3}, {"method": "vdW-DF2", "program": "VASP 6.6.1", "qualified_as": {"net spin moment": "in its own antiferromagnetic order"}, "values": {"magnetic order": "antiferromagnetic", "net spin moment": 0.0, "spin moment of Co": 2.55}, "volume_above_measured_percent": 6.9}, {"method": "vdW-DF3-opt2", "program": "VASP 6.6.1", "qualified_as": {"net spin moment": "in its own antiferromagnetic order"}, "values": {"magnetic order": "antiferromagnetic", "net spin moment": 0.0, "spin moment of Co": 2.54}, "volume_above_measured_percent": 0.2}], "meta-GGAs": [{"method": "LAK", "program": "VASP 6.6.1", "qualified_as": {"net spin moment": "in its own antiferromagnetic order"}, "values": {"magnetic order": "antiferromagnetic", "net spin moment": 0.0, "spin moment of Co": 2.67}, "volume_above_measured_percent": 1.2}, {"method": "MS2", "program": "VASP 6.6.1", "qualified_as": {"net spin moment": "in its own antiferromagnetic order"}, "values": {"magnetic order": "antiferromagnetic", "net spin moment": 0.0, "spin moment of Co": 2.61}, "volume_above_measured_percent": -0.8}, {"method": "revTPSS", "program": "VASP 6.6.1", "qualified_as": {"net spin moment": "in its own antiferromagnetic order"}, "values": {"magnetic order": "antiferromagnetic", "net spin moment": 0.0, "spin moment of Co": 2.59}, "volume_above_measured_percent": 0.0}, {"method": "r²SCAN", "program": "our DFT code", "qualified_as": {"net spin moment": "in its own antiferromagnetic order"}, "values": {"magnetic order": "antiferromagnetic", "net spin moment": 0.0, "spin moment of Co": 2.63}, "volume_above_measured_percent": -0.6, "vCPU_hours": 3.5, "longest_run": "Our DFT code, r²SCAN single point with band energies (80 atoms, 4×4×4 k-mesh, bands at 23 k-points, spin-polarised): 1.8 min on 16 vCPUs (Intel Xeon)"}, {"method": "r²SCAN", "program": "VASP 6.6.1", "qualified_as": {"net spin moment": "in its own antiferromagnetic order"}, "values": {"magnetic order": "antiferromagnetic", "net spin moment": 0.0, "spin moment of Co": 2.64}, "volume_above_measured_percent": -0.5}, {"method": "r²SCAN+D3", "program": "our DFT code", "qualified_as": {"net spin moment": "in its own antiferromagnetic order"}, "caution": "Some of these results are doubtful; see the notes after them.", "values": {"magnetic order": "antiferromagnetic", "net spin moment": 0.0, "spin moment of Co": 2.63}, "volume_above_measured_percent": -1.6, "vCPU_hours": 4.6, "longest_run": "Our DFT code, r²SCAN+D3 single point (80 atoms, 4×4×4 k-mesh, spin-polarised): 3.3 min on 16 vCPUs (Intel Xeon)"}, {"method": "r²SCAN+D4", "program": "our DFT code", "qualified_as": {"net spin moment": "in its own antiferromagnetic order"}, "values": {"magnetic order": "antiferromagnetic", "net spin moment": 0.0, "spin moment of Co": 2.63}, "volume_above_measured_percent": -1.3, "vCPU_hours": 4.2, "longest_run": "Our DFT code, r²SCAN+D4 single point with band energies (80 atoms, 4×4×4 k-mesh, bands at 23 k-points, spin-polarised): 2.9 min on 16 vCPUs (Intel Xeon)"}, {"method": "r²SCAN+rVV10", "program": "our DFT code", "qualified_as": {"net spin moment": "in its own antiferromagnetic order"}, "values": {"magnetic order": "antiferromagnetic", "net spin moment": 0.0, "spin moment of Co": 2.63}, "volume_above_measured_percent": -1.4, "vCPU_hours": 4.5, "longest_run": "Our DFT code, r²SCAN+rVV10 single point with band energies (80 atoms, 4×4×4 k-mesh, bands at 11 k-points, spin-polarised): 3.0 min on 16 vCPUs (Intel Xeon)"}], "functionals with a Hubbard U": [{"method": "PBE+U", "program": "our DFT code", "qualified_as": {"net spin moment": "in its own antiferromagnetic order"}, "values": {"magnetic order": "antiferromagnetic", "net spin moment": 0.0, "spin moment of Co": 2.65}, "volume_above_measured_percent": 3.3, "vCPU_hours": 3.9, "longest_run": "Our DFT code, PBE+U single point (80 atoms, 4×4×4 k-mesh, spin-polarised): 2.3 min on 16 vCPUs (AMD EPYC)"}, {"method": "r²SCAN+U", "program": "our DFT code", "qualified_as": {"net spin moment": "in its own antiferromagnetic order"}, "values": {"magnetic order": "antiferromagnetic", "net spin moment": 0.0, "spin moment of Co": 2.68}, "volume_above_measured_percent": -0.1, "vCPU_hours": 4.2, "longest_run": "Our DFT code, r²SCAN+U single point with band energies (80 atoms, 4×4×4 k-mesh, bands at 23 k-points, spin-polarised): 97 s on 16 vCPUs (AMD EPYC)"}], "hybrid functionals": [{"method": "B3LYP", "program": "our DFT code", "qualified_as": {"net spin moment": "in its own antiferromagnetic order"}, "values": {"magnetic order": "antiferromagnetic", "net spin moment": 0.0, "spin moment of Co": 2.67}, "volume_above_measured_percent": 2.2, "vCPU_hours": 15, "longest_run": "Our DFT code, B3LYP single point (80 atoms, 2×2×2 k-mesh, spin-polarised): 5.3 min on 32 vCPUs (AMD EPYC)"}, {"method": "HSE06", "program": "our DFT code", "qualified_as": {"net spin moment": "in its own antiferromagnetic order"}, "values": {"magnetic order": "antiferromagnetic", "net spin moment": 0.0, "spin moment of Co": 2.69}, "volume_above_measured_percent": -0.3, "vCPU_hours": 15, "longest_run": "Our DFT code, HSE06 single point (80 atoms, 2×2×2 k-mesh, spin-polarised): 4.7 min on 32 vCPUs (AMD EPYC)"}, {"method": "HSE06+D3", "program": "our DFT code", "qualified_as": {"net spin moment": "in its own antiferromagnetic order"}, "caution": "Some of these results are doubtful; see the notes after them.", "values": {"magnetic order": "antiferromagnetic", "net spin moment": 0.0, "spin moment of Co": 2.69}, "volume_above_measured_percent": -2.5, "vCPU_hours": 14, "longest_run": "Our DFT code, HSE06+D3 single point (80 atoms, 2×2×2 k-mesh, spin-polarised): 4.6 min on 32 vCPUs (AMD EPYC)"}, {"method": "HSEsol", "program": "our DFT code", "qualified_as": {"net spin moment": "in its own antiferromagnetic order"}, "values": {"magnetic order": "antiferromagnetic", "net spin moment": 0.0, "spin moment of Co": 2.68}, "volume_above_measured_percent": -2.7, "vCPU_hours": 35, "longest_run": "Our DFT code, HSEsol relaxation (80 atoms, 2×2×2 k-mesh, spin-polarised, 5 steps): 17 min on 32 vCPUs (AMD EPYC)"}, {"method": "PBE0", "program": "our DFT code", "qualified_as": {"net spin moment": "in its own antiferromagnetic order"}, "values": {"magnetic order": "antiferromagnetic", "net spin moment": 0.0, "spin moment of Co": 2.69}, "volume_above_measured_percent": -0.3, "vCPU_hours": 17, "longest_run": "Our DFT code, PBE0 single point (80 atoms, 2×2×2 k-mesh, spin-polarised): 9.5 min on 32 vCPUs (AMD EPYC)"}, {"method": "r²SCAN0", "program": "our DFT code", "qualified_as": {"magnetic order": "undecided", "net spin moment": "in its own antiferromagnetic order"}, "values": {"magnetic order": "antiferromagnetic", "net spin moment": 0.0, "spin moment of Co": 2.72}, "volume_above_measured_percent": -2.0, "vCPU_hours": 36, "longest_run": "Our DFT code, r²SCAN0 relaxation (80 atoms, 2×2×2 k-mesh, spin-polarised, 4 steps): 22 min on 32 vCPUs (Intel Xeon)"}, {"method": "r²SCANh", "program": "our DFT code", "qualified_as": {"net spin moment": "in its own antiferromagnetic order"}, "values": {"magnetic order": "antiferromagnetic", "net spin moment": 0.0, "spin moment of Co": 2.68}, "volume_above_measured_percent": -1.2, "vCPU_hours": 37, "longest_run": "Our DFT code, r²SCANh relaxation (80 atoms, 2×2×2 k-mesh, spin-polarised, 4 steps): 33 min on 32 vCPUs (AMD EPYC)"}]}, "without_a_value": [{"methods": ["SCAN in VASP"], "why": "Our set-up doesn't run it."}, {"methods": ["OFR2 in VASP"], "why": "Our set-up doesn't run it."}], "notes_on_the_results": {"notes_on_several_methods": [{"methods": ["PBE+D3", "revPBE+D3", "r²SCAN+D3", "HSE06+D3"], "note": "D3's coefficients change steeply with this crystal's size, which may have given it a false cell, energy, modulus or magnetic order."}]}}